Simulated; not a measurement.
{"material": "KNi2In9", "space_group": "P6/mmm (191)", "method": "Plane-wave PAW DFT in our DFT code, on a perfect, fully ordered crystal, which may really be disordered, or stable only at another pressure or temperature. The main method, r²SCAN, relaxed it at 0 K within its space group, and searched its primitive cell for a lower electronic or magnetic state. Its Fermi surface is in r²SCAN, PBEsol, LAK (the meta-GGA of Lebeda, Aschebrock and Kümmel), HSE06 and r²SCAN with spin–orbit coupling, all from that structure and any moments, with no further search. Spin–orbit coupling is left out unless it's named. The interpolated bands were cut into sheets at a row of energies, for a thermal mean at 295 K, and Chambers's formula was summed over the electrons' semiclassical orbits on them, without magnetic breakdown. Except in any section on phonons, the scattering isn't calculated. Every state is assumed to have either the same mean free path λ or the same relaxation time, whose size then cancels from the weak-field Hall coefficient. In r²SCAN, LAK, HSE06 and r²SCAN with spin–orbit coupling the sheets are the program's coarser ones, since the run with the usual ones failed. The Hall tensors for assumed scattering in r²SCAN, LAK, HSE06 and r²SCAN with spin–orbit coupling, at 295 K, and any bands' parts of them, come instead from further runs, in which our own code summed the weak-field limit of Chambers's formula over the sheets' triangles, with no orbits. Those sheets were cut at the usual accuracy, though in LAK, HSE06 and r²SCAN with spin–orbit coupling without the program's optional refinement.", "definitions": "The Hall tensor R is that of E = (R B) × J, and is negative for electrons. Its mean is a third of its trace. The Hall density is 1/|eR|, from that mean, and counts the carriers only for a single round pocket. ρλ is the resistivity times an equal path, and its mean is that of the mean conductivity. The Hall mobility is the size of the mean R over the mean resistivity, so in an anisotropic metal it mixes directions. It's left out where the anisotropy is extreme, or puts it above the mobility for every choice of axes. The ballistic conductance is per area of the named plane. x lies along a, y in the plane of a and b, and z at right angles to both.", "tests": "Our tests, as shares of a Hall tensor's largest component (or of 0.5e-10 m³/C, if that is more), for assumed scattering: in the main method, finer meshes and sheets moved about 4,000 metals' tensors at 0 K by a median 0.3%, about one in 100 by over 10%, and the worst by 56%. Our own sum over the triangles stands in for the orbits where the usual sheets failed, where ρλ differs over tenfold between directions, or where the tensors at 0 and 295 K lie very far apart. In PBEsol, VASP with BoltzTraP2 repeated 131 cells of up to 8 atoms within a median 2.5% for equal paths and 5% for equal times, though a tenth were over about 20% off, and the worst 73%. The finer settings moved the mean transverse magnetoresistance at 100 T nm by a median 0.3% of itself and up to 20%, where it's over 0.001%. HSE06's k-mesh is twice as coarse as the others', and neither it nor the phonons' meshes were tested.", "lab_check": "Our Hall coefficients missed their lab check, which was fixed beforehand for equal paths. In 15 nonmagnetic compounds at room temperature, two of them silicides and none an aluminide, the main method's differed from the measured ones by a median 59%, with one sign wrong, and 5 of 14 elements' signs were wrong too. For equal times the compounds' differed by 57%, with no sign wrong. With the phonons' own scattering they differed by 39%, with no sign wrong, in the 14 that gave a value. Most of the measurements are of films or were read off figures, and three doubtful ones were left out. Other studies of three of our worst misses, which we looked for only afterwards, differ from those used by up to tenfold and lie nearer to ours, so these figures may overstate our errors up to twofold.", "doubts": ["Some of these results are doubtful; see the notes after them."], "with_the_phonons'_scattering": "Its phonons weren't calculated, so its stability is unchecked too.", "Hall_coefficient_at_295_K_for_assumed_scattering_1e-10_m3_C": {"r²SCAN": {"equal_mean_free_paths": {"field along a": 1.3, "field along c": -0.744, "mean": 0.618}, "equal_relaxation_times": {"field along a": 4.67, "field along c": 7.86, "mean": 5.73}}, "PBEsol": {"equal_mean_free_paths": {"field along a": 1.02, "field along c": 0.975, "mean": 1.0}, "equal_relaxation_times": {"field along a": 4.13, "field along c": 8.54, "mean": 5.6}}, "LAK": {"equal_mean_free_paths": {"field along a": 0.303, "field along c": -2.8, "mean": -0.731}, "equal_relaxation_times": {"field along a": 5.78, "field along c": 8.05, "mean": 6.54}}, "HSE06": {"equal_mean_free_paths": {"field along a": 0.845, "field along c": -1.88, "mean": -0.063}, "equal_relaxation_times": {"field along a": 4.11, "field along c": 5.3, "mean": 4.51}}, "r²SCAN with spin–orbit coupling": {"equal_mean_free_paths": {"field along a": 1.32, "field along c": -0.903, "mean": 0.582}, "equal_relaxation_times": {"field along a": 4.59, "field along c": 8.19, "mean": 5.79}}}, "its_mean_for_equal_paths": {"sign": "The methods disagree on its sign.", "range_across_methods_1e-10_m3_C": 1.73, "as_percent_of_their_mean_size": 290.0, "equal_times_give_the_opposite_sign_in": ["LAK", "HSE06"]}, "from_that_mean": {"r²SCAN": {"sign": "as of holes", "Hall_density_1e22_per_cm3": 10.1, "Hall_density_per_atom": 2.42, "Hall_mobility_for_each_nm_of_path_cm2_V_s": 0.268}, "PBEsol": {"sign": "as of holes", "Hall_density_1e22_per_cm3": 6.22, "Hall_density_per_atom": 1.49, "Hall_mobility_for_each_nm_of_path_cm2_V_s": 0.454}, "r²SCAN with spin–orbit coupling": {"sign": "as of holes", "Hall_density_1e22_per_cm3": 10.7, "Hall_density_per_atom": 2.57, "Hall_mobility_for_each_nm_of_path_cm2_V_s": 0.251}}, "by_band_in_r²SCAN_for_equal_paths": {"about": "The bands near the Fermi level, upwards in energy, but for those with next to no part. Two that a screw axis sticks together on a face of the zone count as one.", "bands": [{"percent_of_the_conductivity": 5.0, "part_of_the_mean_Hall_coefficient_1e-10_m3_C": 1.7}, {"percent_of_the_conductivity": 16.6, "part_of_the_mean_Hall_coefficient_1e-10_m3_C": 1.81}, {"percent_of_the_conductivity": 26.2, "part_of_the_mean_Hall_coefficient_1e-10_m3_C": 1.35}, {"percent_of_the_conductivity": 35.1, "part_of_the_mean_Hall_coefficient_1e-10_m3_C": -0.485}, {"percent_of_the_conductivity": 16.9, "part_of_the_mean_Hall_coefficient_1e-10_m3_C": -3.58}, {"percent_of_the_conductivity": 0.2, "part_of_the_mean_Hall_coefficient_1e-10_m3_C": -0.175}]}, "magnetoresistance": {"about": "The rise of the resistivity in a field, in % and to no finer than 0.001, for equal paths. It depends only on the field times the path. A mean is over fields and currents along x, y and z. These values have no lab check.", "transverse_mean": {"r²SCAN": {"100 T nm": 3.0, "1000 T nm": 69.0}, "PBEsol": {"100 T nm": 3.2, "1000 T nm": 70.0}, "LAK": {"100 T nm": 3.2, "1000 T nm": 72.0}, "HSE06": {"100 T nm": 3.2, "1000 T nm": 70.0}, "r²SCAN with spin–orbit coupling": {"100 T nm": 2.9, "1000 T nm": 69.0}}, "longitudinal_mean": {"r²SCAN": {"100 T nm": 1.3, "1000 T nm": 21.0}, "PBEsol": {"100 T nm": 1.3, "1000 T nm": 21.0}, "LAK": {"100 T nm": 1.4, "1000 T nm": 23.0}, "HSE06": {"100 T nm": 1.4, "1000 T nm": 22.0}, "r²SCAN with spin–orbit coupling": {"100 T nm": 1.2, "1000 T nm": 20.0}}, "in_r²SCAN_at_100_T_nm": {"field along x": {"current along x": 1.7, "current along y": 4.0, "current along z": 1.7}, "field along y": {"current along x": 4.0, "current along y": 1.7, "current along z": 1.7}, "field along z": {"current along x": 3.4, "current along y": 3.4, "current along z": 0.42}}}, "Fermi_surface": {"r²SCAN": {"rho_lambda_1e-16_ohm_m2": {"along a": 27.7, "along c": 17.2, "mean": 23.0}, "mean_speed_1e5_m_s": 7.28, "ballistic_conductance_1e15_S_m2": {"(0001)": 0.378, "(10-10)": 0.283, "(11-20)": 0.281, "(10-11)": 0.367}}, "PBEsol": {"rho_lambda_1e-16_ohm_m2": {"along a": 26.1, "along c": 17.0, "mean": 22.1}, "mean_speed_1e5_m_s": 7.01, "ballistic_conductance_1e15_S_m2": {"(0001)": 0.382, "(10-10)": 0.298, "(11-20)": 0.296, "(10-11)": 0.378}}, "LAK": {"rho_lambda_1e-16_ohm_m2": {"along a": 29.1, "along c": 17.4, "mean": 23.8}, "mean_speed_1e5_m_s": 7.16, "ballistic_conductance_1e15_S_m2": {"(0001)": 0.376, "(10-10)": 0.271, "(11-20)": 0.269, "(10-11)": 0.359}}, "HSE06": {"rho_lambda_1e-16_ohm_m2": {"along a": 26.9, "along c": 16.8, "mean": 22.4}, "mean_speed_1e5_m_s": 8.46, "ballistic_conductance_1e15_S_m2": {"(0001)": 0.387, "(10-10)": 0.29, "(11-20)": 0.289, "(10-11)": 0.377}}, "r²SCAN with spin–orbit coupling": {"rho_lambda_1e-16_ohm_m2": {"along a": 27.9, "along c": 17.3, "mean": 23.2}, "mean_speed_1e5_m_s": 7.21, "ballistic_conductance_1e15_S_m2": {"(0001)": 0.377, "(10-10)": 0.281, "(11-20)": 0.279, "(10-11)": 0.366}}}, "at_0_K": {"Hall_coefficient_1e-10_m3_C": {"r²SCAN": {"equal_mean_free_paths": {"field along a": 1.66, "field along c": -0.022, "mean": 1.1}, "equal_relaxation_times": {"field along a": 4.7, "field along c": 8.0, "mean": 5.8}}}, "largest_change_of_a_component_with_finer_meshes_and_sheets_in_r²SCAN": {"equal_mean_free_paths": {"1e-10_m3_C": 0.004, "percent_of_the_largest_component": 0.2}, "equal_relaxation_times": {"1e-10_m3_C": 0.028, "percent_of_the_largest_component": 0.4}}}, "copper_calculated_likewise": {"Hall_coefficient_at_295_K_1e-10_m3_C": {"with_the_phonons'_scattering": {"r²SCAN": -0.399, "PBEsol": -0.389, "RPBE": -0.477}, "equal_mean_free_paths": {"r²SCAN": -0.357, "PBEsol": -0.358, "LAK": -0.35, "HSE06": -0.375}, "equal_relaxation_times": {"r²SCAN": -0.452, "PBEsol": -0.453, "LAK": -0.444, "HSE06": -0.472}}, "transverse_magnetoresistance_at_100_T_nm_percent": {"r²SCAN": 0.027, "PBEsol": 0.027, "LAK": 0.027, "HSE06": 0.028}}, "structure_in_r²SCAN": {"conventional_cell": {"lengths_A": [8.7394, 8.7394, 4.3457], "angles_deg": [90.0, 90.0, 120.0]}, "primitive_vectors_A": [[8.7394, 0.0, 0.0], [-4.3697, 7.5686, 0.0], [0.0, 0.0, 4.3457]], "fractional_sites": [["K", 0.0, 0.0, 0.0], ["Ni", 0.3333, 0.6667, 0.0], ["Ni", 0.6667, 0.3333, 0.0], ["In", 0.5, 0.0, 0.0], ["In", 0.0, 0.5, 0.0], ["In", 0.5, 0.5, 0.0], ["In", 0.2091, 0.4181, 0.5], ["In", 0.5819, 0.7909, 0.5], ["In", 0.2091, 0.7909, 0.5], ["In", 0.7909, 0.5819, 0.5], ["In", 0.4181, 0.2091, 0.5], ["In", 0.7909, 0.2091, 0.5]]}, "notes_on_the_results": {"doubts": ["For a field along at least one axis, the Hall coefficient's sign depends on the scattering.", "In r²SCAN its bands' parts of the mean Hall coefficient for equal paths nearly cancel, so unequal scattering could change even its sign."]}, "run_times": ["r²SCAN relaxation of the crystal, with a search for lower electronic states, in our DFT code (12 atoms): 133 s on 32 vCPUs (AMD EPYC 9755).", "r²SCAN Fermi sheets at 295 K, with their orbits in a magnetic field, in our DFT code, in which at least one calculation stopped for want of memory: 114 s on 16 vCPUs (Intel Xeon).", "r²SCAN Fermi sheets at 295 K, with their orbits in a magnetic field, in our DFT code (12 atoms): 68 s on 16 vCPUs (Intel Xeon).", "r²SCAN Fermi sheets at 0 K, with their orbits in a magnetic field, in our DFT code, 2 runs (12 atoms): 31 to 132 s each on 16 vCPUs (Intel Xeon).", "PBEsol Fermi sheets at 295 K, with their orbits in a magnetic field, in our DFT code (12 atoms): 388 s on 16 vCPUs (Intel Xeon).", "LAK Fermi sheets at 295 K, with their orbits in a magnetic field, in our DFT code, in which at least one calculation stopped for want of memory: 176 s on 16 vCPUs (Intel Xeon).", "LAK Fermi sheets at 295 K, with their orbits in a magnetic field, in our DFT code (12 atoms): 85 s on 16 vCPUs (Intel Xeon).", "HSE06 Fermi sheets at 295 K, with their orbits in a magnetic field, in our DFT code, in which at least one calculation stopped for want of memory: 182 s on 16 vCPUs (Intel Xeon).", "HSE06 Fermi sheets at 295 K, with their orbits in a magnetic field, in our DFT code (12 atoms): 56 s on 16 vCPUs (Intel Xeon).", "r²SCAN with spin–orbit coupling Fermi sheets at 295 K, with their orbits in a magnetic field, in our DFT code, in which at least one calculation stopped for want of memory: 231 s on 16 vCPUs (Intel Xeon).", "r²SCAN with spin–orbit coupling Fermi sheets at 295 K, with their orbits in a magnetic field, in our DFT code (12 atoms): 223 s on 16 vCPUs (Intel Xeon).", "r²SCAN Fermi sheets at 295 K, for the sum over their triangles, in our DFT code (12 atoms): 122 s on 16 vCPUs (AMD EPYC).", "LAK Fermi sheets at 295 K, for the sum over their triangles, in our DFT code (12 atoms): 68 s on 16 vCPUs (Intel Xeon).", "HSE06 Fermi sheets at 295 K, for the sum over their triangles, in our DFT code (12 atoms): 101 s on 16 vCPUs (Intel Xeon).", "r²SCAN with spin–orbit coupling Fermi sheets at 295 K, for the sum over their triangles, in our DFT code (12 atoms): 274 s on 16 vCPUs (Intel Xeon)."]}